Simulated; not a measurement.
{"formula": "NiTe2", "space_group": "P-3m1", "property": "sound speeds, the Debye temperature, and rough estimates of the thermal conductivity", "method": {"name": "Christoffel's equation for sound, starting from the crystal as relaxed in rev-vdW-DF2", "program": "VASP 6.6.1", "run_in": "rev-vdW-DF2", "by_quantity": ["Debye temperature, longitudinal speed of sound, transverse speed of sound: rev-vdW-DF2, from the elastic constants"], "in_general": "The elastic constants, from strained cells in the ground state's own method, give the speeds and the Debye temperature. Cahill's model gives the conductivity of a glass, and Slack's formula a rough one for the crystal, with no scattering calculated and the anharmonicity guessed from Poisson's ratio. In our test on 51 measured crystals, with r²SCAN's elastic constants, Slack's was typically off by a factor of 2.6, either way. The ground state's own program gives the stresses. Our own scripts fit the elastic constants to them, and apply the published formulas."}, "structure": {"cell": {"a": 3.87, "c": 5.241}, "sites": [["Ni", "1a", 0, 0, 0], ["Te", "2d", "1/3", "2/3", 0.251]], "relaxed_in": "rev-vdW-DF2", "starting_structure": "a measured one from the Crystallography Open Database"}, "values": {"longitudinal_sound_speed_of_a_polycrystal_in_km/s": 3.55, "shear_sound_speed_of_a_polycrystal_in_km/s": 1.93, "Debye_mean_of_the_sound_speeds_in_km/s": 2.1, "highest_sound_speed_in_any_direction_in_km/s": 4.15, "lowest_sound_speed_in_any_direction_in_km/s": 1.54, "acoustic_impedance_of_a_polycrystal_in_MRayl": 27.2, "Debye_temperature_from_the_elastic_constants_in_K": 221, "least_lattice_thermal_conductivity_at_300_K_by_Cahill's_model_in_W/(m_K)": 0.5, "lattice_thermal_conductivity_at_300_K_by_Slack's_formula_in_W/(m_K)": null}, "notes_on_the_results": {"notes": ["Sound, from the elastic constants by VASP's rev-vdW-DF2: in a polycrystal 3.55 km/s lengthwise and 1.93 in shear, from a bulk modulus of 58.7 GPa, a shear modulus of 28.6 GPa and a density of 7.67 g/cm³. Its acoustic impedance is 27.2 MRayl.", "The three waves' speeds in km/s are 4.09, 2.45 and 1.54 along a; 3.00, 1.70 and 1.70 along c. Over all directions they range from 1.54 to 4.15.", "Debye temperature: 221 K, from a mean speed of 2.10 km/s, which is over the single crystal's directions and weights the slowest waves most.", "Cahill's model gives 0.50 W/(m K) at 300 K for the conductivity that its lattice would have as a glass, which is roughly the least that it could have.", "In rev-vdW-DF2 it is a metal, whose electrons carry and scatter heat, so Slack's estimate is left out."]}, "run_times": {"this_calculation": ["The learned potential PET-OMat, finite-difference Hessian to precondition DFT's relaxation, 4 runs (3 atoms): 7 to 9 s each on 4 vCPUs (Intel Xeon), summing to 32 s.", "VASP, rev-vdW-DF2 relaxation in a fixed cell for the elastic constants, 4 runs (3 atoms, 5,054 k-points): from 7.3 min (4 steps) to 8.9 min (3 steps) on 16 vCPUs (AMD EPYC), summing to 33 min.", "Together these used 9.0 vCPU-hours."]}}